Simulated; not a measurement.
{"formula": "Li2PtI6", "space_group": "R-3", "property": "refractive index and optical absorption", "method": {"name": "r²SCAN with spin–orbit coupling, by independent particles, with the shift that would give HSE06's gap without the coupling, and without excitons, local fields or phonons", "program": "dft", "known_error": "In our tests it missed 15 measured gaps of compounds of Tl, Pb or Bi by 0.4 eV on average, mostly too low, and eight refractive indices were 4% too high."}, "notes": ["Each transition is smeared by 0.1 eV, which limits how well an onset is placed.", "Local fields would lower the index and the absorption most for light polarised perpendicular to its layers. In our tests on four layered semiconductors, that index less the one within the layers was 0.2 to 0.6 too high, so a large birefringence may be half the real one, and a small one many times too small or of the wrong sign.", "The onsets share the error of HSE06's gap. In our tests on nine compounds of Pd, Pt or Ir without moments, none an oxide, fluoride or chloride, HSE06 missed the measured gap by 0.3 eV on average, either way.", "The remaining notes are on the crystal's structure and ground state.", "In our tests on compounds of Rh, Ir, Pd, Pt or Au with oxygen or a halogen, the gap in r²SCAN+rVV10 was typically 30 to 50% narrower than HSE06's, which may itself be too wide.", "With spin–orbit coupling a gap in r²SCAN+rVV10 is usually too narrow, so it needn't be nearer the real one than the gap without."], "caution": "Some of these results are doubtful; see the notes after them.", "structure": {"cell": {"a": 7.084, "c": 19.697}, "sites": [["Li", "6c", 0, 0, 0.3303], ["Pt", "3a", 0, 0, 0], ["I", "18f", 0.0098, 0.313, 0.0802]], "relaxed_in": "r²SCAN+rVV10", "starting_structure": "a calculated one, made by putting other elements into a structure from the Materials Project or the Crystallography Open Database and relaxing it with the learned potential PET-OMat"}, "values": {"refractive_index_at_long_wavelengths": 2.59, "electronic_permittivity": 6.73, "refractive_index_at_589_nm": 3.21, "refractive_index_at_589_nm_by_polarisation": {"across c": 3.17, "along c": 3.28}, "birefringence_at_long_wavelengths": 0.027, "birefringence_at_589_nm": 0.115, "abbe_number": null, "onset_of_direct_absorption_at_1_per_μm_eV": 1.85, "onset_above_band_gap_eV": 0.37, "onset_of_direct_absorption_at_10_per_μm_eV": 1.92, "direct_absorption_at_589_nm_per_μm": 25, "efficiency_of_an_ideal_solar_cell_0.5_μm_thick_by_direct_absorption_percent": 19.6}, "ground_state": {"method": "r²SCAN+rVV10", "program": "dft", "energy_above_hull_meV_per_atom": 0, "magnetic_order": "none"}, "notes_on_the_results": {"notes": ["Every transition is moved up by 0.59 eV, which without the coupling would make the least direct gap 2.10 eV, as in HSE06. The coupling narrows r²SCAN's least direct gap by 0.25 eV, to 1.26 eV, which the shift makes 1.85 eV. It narrows r²SCAN's band gap by 0.29 eV, and the same change turns the 1.77 eV in HSE06 into 1.48 eV.", "The absorption at 589 nm is rough: near that height above the edge, a sum on this k-mesh without the coupling is up to 20% off the converged absorption. The absorption that is given below without the coupling is the converged one.", "Up to 9 eV, the mean ε₂, smoothed by 0.1 eV, has peaks of 6.8 at 2.1 eV, 4.9 at 5.2 eV and 8.8 at 8.2 eV.", "Light of 589 nm lies above the direct gap, so the index there is the real part of a complex one, which we haven't tested and which can change fast with the wavelength. The mean index doesn't rise from 656 nm to 486, where it is 3.61 and 2.63, so it has no Abbe number.", "Sunlight (AM1.5G) offers 29.8 mA/cm² above the band gap of 1.48 eV, of which a film 500 nm thick on a mirror, with no reflection at its front, absorbs 18.3 by direct transitions. With only the radiative loss of a perfect absorber with that gap, a film's efficiency would be 19.6%. With so indirect a gap a real film also absorbs with a phonon's help, as silicon does, and could be far more efficient.", "Without the coupling, by the same functional and shift, absorption would reach 1 per μm at 2.10 eV, which is 0.33 eV above its band gap of 1.77 eV; at 589 nm the absorption would be 3.1 per μm and the index 3.64; a film's efficiency would be 16.8%."]}, "run_times": {"this_property": ["r²SCAN single point, 2 runs (9 atoms): 9 s (50 k-points) and 16 s (162 k-points) on 4 vCPUs (Intel Xeon).", "r²SCAN single point with band energies, 2 runs (9 atoms, 50 k-points): 15 s (bands at 40 k-points) and 17 s (bands at 41 k-points) on 4 vCPUs (Intel Xeon).", "HSE06 single point with band energies (9 atoms, 4×4×4 k-mesh, bands at 2 k-points): 19 s on 16 vCPUs (AMD EPYC).", "r²SCAN+SOC single point with band energies (9 atoms, 50 k-points, with a search for the band edges over many further k-points): 11 s on 16 vCPUs (AMD EPYC).", "r²SCAN+SOC single point with independent-particle optics (9 atoms, 6×6×6 k-mesh, 12×12×12 k-mesh for the optics, 236 bands): 7.3 min on 16 vCPUs (Intel Xeon).", "r²SCAN single point with independent-particle optics (9 atoms, 6×6×6 k-mesh, 12×12×12 k-mesh for the optics, 118 bands): 35 s on 16 vCPUs (AMD EPYC).", "r²SCAN single point with independent-particle optics (9 atoms, 4×4×4 k-mesh, 118 bands, k·p interpolation between the k-points): 57 s on 4 vCPUs (Intel Xeon).", "Together these used 2.4 vCPU-hours."]}}